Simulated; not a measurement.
{"formula": "MoN", "space_group": "P-6m2", "property": "optical response and colour of a metal", "method": {"name": "r²SCAN", "program": "dft", "known_error": "In our tests on 21 metals, its reflectance near 633 nm missed the measured one by 4 percentage points in the median, but by 19 to 28 in copper, TiN and AuAl₂, and in an earlier test by 38 in VN."}, "notes": ["The spectrum is that of independent particles, without local fields or spin–orbit coupling. The free electrons' damping isn't calculated, but taken as 0.1 eV. The transitions between bands are smeared by 0.1 eV, and their lifetimes, which would smooth peaks and dips, are left out.", "A reflectance is a flat surface's at normal incidence, and the colour is that of its mirror reflection in daylight. They and ε are means over polarisations. The film is free-standing and has that mean ε, and the sunlight is AM1.5G. The sphere is far smaller than the wavelength, and a value for a range is a mean over photon energy. The dip is the lowest clear local minimum from 390 to 750 nm, and its place is only rough.", "The lowest plasmon is taken as the first energy at which ε₁ rises through zero with an ε₂ under 2, or under 5 if that zero is sharp. The strongest peak of energy loss can lie far higher. Over 8 eV ε₁ often grazes zero, so the plasmon can be many eV wide, and another zero could have counted. Its energy hasn't been tested against measurement."], "caution": "The crystal's structure or ground state is in some doubt; see the notes after the results.", "values": {"unscreened_plasma_energy_of_free_electrons_eV": 7.8, "least_unscreened_plasma_energy_over_polarisations_eV": 7.36, "polarisation_of_plasmon_and_onset": "along c", "lowest_plasmon_eV": 13.4, "interband_onset_eV": null, "reflectance_percent": {"450 nm": 31, "550 nm": 37, "633 nm": 63, "650 nm": 69}, "permittivity_at_633_nm": {"ε1": -6.2, "ε2": 5.2}, "dip_in_reflectance": {"wavelength_nm": 450, "reflectance_percent": 31}, "interband_ε2": {"0.5 eV": 25, "0.75 eV": 47, "1 eV": 36, "1.25 eV": 16, "1.5 eV": 9.1, "2 eV": 4.5, "3 eV": 8.0, "5 eV": 9.0}, "plasmonic_quality_−ε1/ε2_at_633_nm": 1.2, "colour_CIELAB": {"L*": 70, "a*": 12, "b*": 12, "C*": 17}, "sunlight_absorbed_by_an_opaque_piece_percent": 33, "daylight_through_a_10_nm_film_percent": 54, "width_of_hyperbolic_range_eV": 0.0, "absorption_of_a_small_sphere_in_water_um2_per_um3": {"400 to 700 nm": 22, "700 to 1350 nm": 2.9}, "mean_interband_ε2_from_800_to_2500_nm": 28}, "structure": {"cell": {"a": 2.862, "c": 2.84}, "sites": [["Mo", "1a", 0, 0, 0], ["N", "1d", "1/3", "2/3", 0.5]], "relaxed_in": "r²SCAN", "starting_structure": "a calculated one from the Open Quantum Materials Database"}, "ground_state": {"method": "r²SCAN", "program": "dft", "energy_above_hull_meV_per_atom": 140, "magnetic_order": "none"}, "notes_on_the_results": {"notes": ["The free electrons' plasma energy is 7.80 eV (7.4 across c and 8.6 along c). The plasmon is given for light polarised along c, where the crystal conducts best. That polarisation's ε₁ first rises through zero at 2.60 eV, but with an ε₂ of 4.7 that is too damped to count as a plasmon. With such a loss a zero counts only if its width is under a fifth of its energy, and this one's is 0.74 eV. The lowest zero that is sharp, or has little loss, is the plasmon at 13.40 eV.", "Up to 8 eV, the mean ε₂ of the transitions between bands has local peaks of 48 at 0.8 eV, 22 at 3.9 eV and 18 at 7.3 eV. For light polarised along c, the ε₂ of the transitions between bands is already over 1 at 0.3 eV, the lowest energy that is looked at, so no onset is given. A clear window, in which it stays under 1 just above the plasmon, is looked for only where the plasmon lies under 5 eV.", "At 633 nm, by axis, ε is −4.3 + 5.4i across c and −10 + 4.8i along c. Depending on the polarisation, it reflects 55% across c and 78% along c, a contrast of 23 points.", "Between 0.5 and 5 eV, a small sphere of it in water absorbs with its most prominent peak at 2.02 eV, where its cross-section for each volume is 34 μm² per μm³ and ε is −2.5 + 5.3i for the polarisation that absorbs most. By 5 eV that cross-section has risen further, to 54. The sphere's plasmon needs ε₁ near −3.5 and a small ε₂.", "From 2.11 eV to 2.59 eV, ε₁ is negative for one polarisation and positive for another, and that is the widest of several such stretches. But to count as hyperbolic it has to be larger in size than ε₂ in both, and no such range is 0.05 eV wide. Within that stretch it comes nearest at 2.31 eV, where ε is 4.5 + 7.4i across c and −3.5 + 5.6i along c.", "The remaining notes are on the crystal's structure and ground state.", "Another structure of this formula, a measured one (COD 1532798) in space group P6_3mc, lies 107 meV per atom below the crystal."]}, "run_times": {"this_property": ["r²SCAN single point with independent-particle optics (2 atoms, 15×15×15 k-mesh, 13 empty bands): 69 s on 4 vCPUs (AMD EPYC)."]}}